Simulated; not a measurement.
{"formula": "Fe6B2P", "space_group": "Immm", "property": "orbital make-up of the electronic states", "method": {"name": "r²SCAN, with Löwdin's projections of the states", "program": "our DFT code", "known_error": "In our tests on 61 crystals, our DFT code and VASP agreed within 0.05 eV on a centre and 1 point on a share nine times in ten, but another choice of orbitals often changes a share by 10 to 60% of itself, and typically moves a centre by 0.1 eV, or by 0.3 for an early metal's d and 0.7 for a metal's p."}, "notes": ["Our DFT code projects the states on free atoms' orbitals, made orthogonal by Löwdin's method, and our own script averages over energy, so counts and shares are approximate.", "A shell's centre is the mean energy of the middle 80% of its filled states, over all its element's atoms, and its marks are the means around their 10% and 90% points. Its count includes its share of the bonds, so a formally empty shell has one too.", "Energies are from the Fermi level, and states are counted down to −12 eV, or −17 for B 2p and P 3p. A shell may have gaps between its marks, so its centre is a mean and needn't be a level. Weight in a distant band can pull a mark far out, and the centre too.", "Densities of states are of both spins, and are converged to about 5%, except beside narrow peaks and in dips. Those at the Fermi level are averaged over about 0.1 eV, so beside a steep edge they take in its tail.", "The rest of the states lies in shells that aren't named, such as most elements' outer s, or in no orbital, as between the atoms. Most metals' empty p shells aren't projected on, so their neighbours' counts and shares take in part of that weight.", "The remaining notes are on the crystal's structure and ground state.", "r²SCAN puts the magnetic metals Cr, Fe and Co too low in energy beside many of their compounds, so one that has been made can seem unstable, most of all where that element is among its competing phases.", "r²SCAN can give a metal moments that are too large, or that the real one lacks, and can choose the wrong order."], "structure": {"cell": {"a": 6.619, "b": 6.907, "c": 7.773}, "sites": [["Fe", "8l", 0, 0.2908, 0.2449], ["Fe", "8m", 0.2007, 0, 0.1748], ["Fe", "8n", 0.2868, 0.3081, 0], ["B", "4g", 0, 0.1364, 0], ["B", "4i", 0, 0, 0.3821], ["P", "2b", 0, 0.5, 0.5], ["P", "2d", 0.5, 0, 0.5]], "relaxed_in": "r²SCAN", "starting_structure": "a calculated one from the Alexandria database"}, "values": {"filled_shells": {"Fe 3d": {"electrons_per_atom": 6.8, "centre_eV": -2.89, "lower_mark_eV": -5.4, "upper_mark_eV": -0.9}, "B 2p": {"electrons_per_atom": 2.8, "centre_eV": -5.2, "lower_mark_eV": -9.0, "upper_mark_eV": -2.0}, "P 3p": {"electrons_per_atom": 3.8, "centre_eV": -5.9, "lower_mark_eV": -8.1, "upper_mark_eV": -2.2}}, "states_at_the_fermi_level_per_eV_per_atom": 0.53, "mean_states_per_eV_per_atom_in_ranges_from_the_fermi_level": {"−1.5 to 0 eV": 0.68, "−0.3 to 0 eV": 0.63, "0 to 0.3 eV": 0.55, "0 to 1.5 eV": 0.68}, "shares_at_the_fermi_level_percent": {"Fe 3d": 79, "B 2p": 7, "P 3p": 5, "the rest": 9}, "states_at_the_fermi_level_per_eV_per_atom_of_its_element": {"Fe 3d": 0.63, "B 2p": 0.17, "P 3p": 0.23}}, "ground_state": {"method": "r²SCAN", "program": "our DFT code", "energy_above_hull_meV_per_atom": 104, "magnetic_order": "ferromagnetic"}, "notes_on_the_results": {"notes": ["Within 1.5 eV of the Fermi level the density of states, per eV and atom and averaged over about 0.1 eV, is highest (1.08) at the lower end of that range. Within 1.5 eV of the Fermi level it is lowest (0.52) at +0.10 eV."]}, "run_times": {"this_property": ["Our DFT code, r²SCAN single point with density of states (18 atoms, 8×8×8 k-mesh, 14×14×14 k-mesh for the density of states, spin-polarised): 4.0 min on 16 vCPUs (Intel Xeon)."]}}